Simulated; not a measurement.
{"formula": "CaAg2GeS4", "space_group": "I222", "property": "effective masses", "method": {"name": "r²SCAN without spin–orbit coupling or phonons, as the bare bands' conductivity masses, averaged over each edge's carriers at 300 K", "program": "The DFT code and BoltzTraP2 26.3.1"}, "notes": ["A carrier's mass is the harmonic mean over directions.", "The distance to the next band is the least at one k-point, among the states within 0.1 eV of the edge.", "Coordinates of k are in the reciprocal axes of the conventional cell.", "The remaining notes are on the crystal's structure and ground state.", "r²SCAN puts Cu's and Ag's filled d levels too high, so such a compound's gap is typically 0.6 to 1.1 eV too narrow, and can close."], "caution": "Some of these results are doubtful; see the notes after them.", "values": {"electron_mass_mₑ": 0.28, "electron_masses_by_direction_mₑ": {"along a": 0.2, "along c": 0.27, "along b": 0.5}, "electron_density_of_states_mass_mₑ": 0.29, "effective_density_of_conduction_states_at_300_K_per_cm3": 4e+18, "conduction_bottom_at": "Γ", "distance_to_the_next_conduction_band_eV": 1.03, "hole_mass_mₑ": 0.43, "hole_masses_by_direction_mₑ": {"along c": 0.3, "along a": 0.35, "along b": 1.3}, "hole_density_of_states_mass_mₑ": 0.5, "effective_density_of_valence_states_at_300_K_per_cm3": 8.9e+18, "valence_top_at": "zone-boundary point k = (0, 0, 1)", "distance_to_the_next_valence_band_eV": 1.86}, "structure": {"cell": {"a": 6.842, "b": 7.147, "c": 7.164}, "sites": [["Ag", "4g", 0, 0.2914, 0], ["Ca", "2b", 0.5, 0, 0], ["Ge", "2c", 0, 0, 0.5], ["S", "8k", 0.1866, 0.1817, 0.3225]], "relaxed_in": "r²SCAN", "starting_structure": "a calculated one, made by putting other elements into a structure from the Materials Project or the Crystallography Open Database and relaxing it with the learned potential PET-OMat"}, "ground_state": {"method": "r²SCAN", "program": "dft", "energy_above_hull_meV_per_atom": 33, "magnetic_order": "none"}, "notes_on_the_results": {"notes": ["The gap of these bands, 0.67 eV, is well under HSE06's with spin–orbit coupling, 1.24, so a light band's mass is probably too light."], "on_the_method": {"known_error": "These bands' gap is far from HSE06's, which our tests don't cover, and a light band's mass can then be off by a factor of two or more."}}, "run_times": {"this_property": ["r²SCAN single point with band energies, 2 runs (8 atoms, 5×5×5 k-mesh): 16 s (bands at 58 k-points) and 25 s (bands at 122 k-points) on 4 vCPUs (AMD EPYC).", "r²SCAN single point with band energies, 4 runs (8 atoms, 5×5×5 k-mesh): from 9 s (bands at 220 k-points) to 15 s (bands at 320 k-points) on 16 vCPUs (AMD EPYC), summing to 47 s.", "BoltzTraP2, band interpolation and Boltzmann transport (8 atoms, 2 bands, 593 irreducible k-points): 17 s on 4 vCPUs (Intel Xeon).", "Together these used 16 vCPU-minutes."]}}